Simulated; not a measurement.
{"formula": "CuInGeSe4", "space_group": "I-4", "property": "point defect", "of": {"defect": "Se vacancy"}, "method": {"name": "r²SCAN+rVV10 supercell at one k-point, searched from several starting structures in PBEsol, corrected for its size, and set against HSE06's band edges", "program": "VASP 6.6.1, with our DFT code for the band edges and the permittivity, and pydefect 0.10.1 for the correction", "known_error": "Seven anion vacancies' levels were 0.6 eV from measured ones on average; formation energies were 0.5 eV off for Schottky and Frenkel pairs, nearly all in halides, and a like calculation of neutral oxygen vacancies was 0.8 eV off."}, "notes": ["Charges from +2 to −2 were calculated, in a supercell of 56 atoms whose images lie 11.5 Å apart. There, at one mean-value k-point, away from Γ, VASP relaxed 15 defect structures with PBEsol, and then, with r²SCAN+rVV10, the best at each charge that the defect held. A relaxation stops, often at its first step in the second functional, once it is predicted to gain under 4 meV more in the first or 8 meV in the second, and that gain is counted. One that runs out of steps may have up to 50 meV left. The size correction (after Kumagai and Oba) uses a static permittivity of 10.7 to 11.8 by axis.", "The remaining notes are on the crystal's structure and ground state.", "r²SCAN+rVV10 puts Cu's and Ag's filled d levels too high, so such a compound's gap is typically 0.6 to 1.1 eV too narrow, and can close."], "caution": "Some of these results are doubtful; see the notes after them.", "values": {"host_band_gap_eV": 1.74, "stable_charges": [2, 0, -1, -2], "transition_levels": [{"charges": "+2/0", "above_valence_band_eV": 0.11, "below_conduction_band_eV": 1.63}, {"charges": "0/-1", "above_valence_band_eV": 1.41, "below_conduction_band_eV": 0.33}, {"charges": "-1/-2", "above_valence_band_eV": 1.52, "below_conduction_band_eV": 0.22}], "formation_energy_with_fermi_level_at_valence_band_top_eV": {"+2": 1.44, "+1": 2.14, "0": 1.66, "-1": 3.06, "-2": 4.58}, "formation_energy_with_fermi_level_in_mid_gap_eV": 1.66, "growth_for_these_energies": {"favours_the_defect": "most", "chemical_potentials_from_elements_at_0_K_eV": {"Se": -0.15}, "in_equilibrium_with": ["solid Cu₃GeSe₄ from OQMD", "solid CuIn₅Se₈ (structure by analogy)", "solid InGeSe₃ from OQMD"]}, "opposite_growth": {"chemical_potentials_from_elements_at_0_K_eV": {"Se": 0.0}, "in_equilibrium_with": ["elemental Se"], "adds_to_formation_energy_eV": 0.15}, "unpaired_electrons": {"+2": 0, "0": 0, "-1": 1, "-2": 0}, "capture_of_a_carrier": {"charge_before": -1, "captures": "hole", "zero_phonon_line_eV": 1.41, "relaxation_energy_eV": 0.28, "mean_phonon_energy_meV": 16, "huang_rhys_factor": 17.7, "classical_barrier_to_nonradiative_capture_eV": 1.16, "emission_peak_if_radiative_eV": 1.13, "emission_width_at_300_K_eV": 0.29}}, "structure": {"cell": {"a": 5.744, "c": 10.655}, "sites": [["Cu", "2a", 0, 0, 0], ["In", "2b", 0, 0, 0.5], ["Ge", "2c", 0, 0.5, 0.25], ["Se", "8g", 0.2372, 0.232, 0.137]], "relaxed_in": "r²SCAN+rVV10", "starting_structure": "a calculated one from the Materials Project"}, "ground_state": {"method": "r²SCAN+rVV10", "program": "our DFT code", "energy_above_hull_meV_per_atom": 0, "magnetic_order": "none"}, "notes_on_the_results": {"notes": ["Aligned by the mean electrostatic potential, HSE06's valence-band top lies 0.46 eV below r²SCAN+rVV10's, and its conduction-band bottom 0.23 eV above r²SCAN+rVV10's, whose gap is 1.05 eV with the supercell's settings. Unless it is said below, a deep level stays put while those edges move, so its depth changes by that edge's shift.", "The level (+2/0) takes more than one electron at once (negative U), and there the charge +1 lies 0.60 eV higher.", "At a charge of +2, one In atom nearby moves 1.3 Å away from the site, and then has 3 Se at 2.55 to 2.60 Å and 1 Cu at 3.08 Å. At a charge of 0, its nearest Ge (at first 2.38 Å away) moves about 0.3 Å inwards, its nearest Cu (at first 2.40 Å away) moves about 0.65 Å outwards, and its nearest In (at first 2.60 Å away) moves about 0.5 Å inwards. At a charge of −1, with one unpaired electron and 62% of the atoms' spin on one In, one Ge and two Se, its nearest Ge (at first 2.38 Å away) moves about 0.35 Å inwards, its nearest Cu (at first 2.40 Å away) moves about 0.5 Å outwards, and its nearest In (at first 2.60 Å away) moves about 0.65 Å inwards. At a charge of −2, one In atom nearby moves 1.3 Å towards the site, and then has 1 Cu at 2.73 Å, 3 Se at 2.79 to 3.23 Å and 1 Ge at 3.09 Å.", "At a charge of −1 the defect can capture a hole from the valence-band top, which frees 1.41 eV. The atoms then move, by 6.0 amu^½ Å in mass-weighted distance, and give 0.28 eV to phonons, so the emission peaks at 1.13 eV. Of that relaxation, 0.04 eV is the correction for the cell's size, mostly for the ions' polarisation beyond it. The motion and its forces are only those within the cell. By the forces that set off that motion, the phonons' mean energy is 16 meV, and so the Huang–Rhys factor is 18. That makes the band 0.15 eV wide at half its height in the cold, and 0.29 eV at 300 K. The two states' parabolas cross 1.2 eV up, which is the classical barrier to capture without light. Any error in HSE06's gap passes into these energies. Stiff modes rule the phonons' mean energy, so the Huang–Rhys factor is a lower bound. In our tests in GaN, this method's emission peaks were 0.15 to 0.9 eV too low.", "That near the valence-band top, and at so high a charge, (+2/0) may not lie in the gap at all, given the error of the correction for the cell's size. That near the conduction-band bottom, and at so high a charge, (−1/−2) may not lie in the gap at all, given the error of the correction for the cell's size.", "The level (+2/0) lies inside r²SCAN's own valence band, and would leave the gap if it moved with that edge to HSE06's. The level (−1/−2) lies inside r²SCAN's own conduction band, and would leave the gap if it moved with that edge to HSE06's. The charge −1 is stable by only 0.05 eV, which is within this method's error, so it may not be stable at all. Only the nearest neighbours are listed, so longer bonds may be left out.", "Another form of this crystal is 2 meV per atom lower, so this one may be unstable to a distortion that this supercell can't hold."]}, "run_times": {"this_property": ["Our DFT code, r²SCAN single point, 2 runs (7 atoms): 8 s (4×4×4 k-mesh) and 12 s (245 k-points) on 4 vCPUs (AMD EPYC).", "Our DFT code, r²SCAN single point with band energies, 3 runs (7 atoms): from 7 s (4×4×4 k-mesh, bands at 3 k-points) to 14 s (4×4×4 k-mesh, bands at 62 k-points) on 4 vCPUs (AMD EPYC), summing to 28 s.", "Our DFT code, HSE06 single point with band energies (7 atoms, 5×5×5 k-mesh, bands at 2 k-points): 84 s on 16 vCPUs (AMD EPYC).", "Our DFT code, r²SCAN DFPT Γ-point phonons, permittivity and Born charges with their ground state (7 atoms, 128 k-points, 9×9×9 k-mesh for the density and further k-points of its own for the field's response): 6.8 min on 4 vCPUs (Intel Xeon 6975P-C).", "pydefect, finite-size charge corrections, 15 runs: 2 to 3 s each on 4 vCPUs, summing to 33 s.", "Its runs, timed or not, include those on the perfect crystal, and any on an element, but not those behind its hull of competing phases."]}}